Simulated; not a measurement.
{"fragment": "CO", "formula": "CO", "covered_by": "O*, 6 in the cell, or 6.0 a nm²", "face": "Rh(111)", "about": "Part of a network of reactions for the thermal atomic layer deposition of Rh on itself. The slab was cut from the crystal at rev-vdW-DF2's lattice (a = 3.811 Å), and is 6.6 Å thick, with its lowest 50% of atoms held. In rev-vdW-DF2's tests of this slab with Cl, CO and an adatom, a finer k-mesh than the energies' moved an energy of adsorption by up to 0.01 eV (0.6%), a wider cell (where the site was the same) by 0.04 eV (2.1%), and more held layers by 0.06 eV (3.0%), where the percentages are of those energies' mean size. The clean slab has no moment in rev-vdW-DF2, but r²SCAN+rVV10 has a magnetic state that is 3 meV an atom lower, which isn't used.", "method": "Plane-wave PAW DFT in our DFT code. rev-vdW-DF2 made the structures and vibrations, from starts that learned potentials proposed, and r²SCAN+rVV10, optB88-vdW and RPBE are single points on those structures. optB88-vdW is close kin to rev-vdW-DF2, so their agreement shows little. RPBE has no dispersion, so it binds large fragments too weakly, to the slab and to each other. A star marks what is adsorbed. Energies are electronic, with no zero-point energy unless they say so. PET-MAD ran with D3 dispersion. The slab is Rh64, with its lowest 32 atoms held, in a cell of 1.01 nm² by 22.5 Å, with a dipole correction. Its k-mesh is 2×2 shifted for structures and 3×3 shifted for energies, which are extrapolated from a Gaussian smearing of 0.2 eV. Each energy had a search for lower electronic states. rev-vdW-DF2's also tested for a magnet, and the other methods have spin only where it found one. In a bond or a structure the slab's atoms are marked (s) and the layer's (l), and z is from the slab's highest atom under the layer alone. Atoms count as bonded within 1.22 times the sum of their covalent radii plus 0.1 Å, and hollows of different stacking aren't told apart. Wavenumbers are with the slab held still, so by the reduced mass the stretch of a bond to one of its atoms is too low, by up to about half where that atom is much the lighter. The layer is held still too, so the stretch of a heavy atom's bond to one of its light atoms can be several times too low. The layer's copies are spectators, and whatever the equation names is added to them. Every structure has that same count, which stay whole on the slab but are arranged anew, and its energy is taken against the layer alone, as its own search arranged it, which needn't be the lowest way. What is added can squeeze the spectators into the rest of a small cell, which can cost more than on a wide face at this coverage. Only a metal atom that is added, bare or in a complex, may bond to spectators, and not if one of its ligands is their like. Any other bond to one counts as another species, and so as another step. Whether such a layer would form, or last at a process's temperature, isn't tested here.", "the_layer_alone_in_rev-vdW-DF2": {"copies_by_their_bonds": {"O to 3 Rh": 6}}, "known_errors": ["Against 9 binding energies of H, O and small molecules on Ru, Rh and Ir, derived from measurements, the mean absolute error was 0.33 eV (29% of the mean size) in rev-vdW-DF2, 0.49 (43%) in r²SCAN+rVV10, 0.33 (29%) in optB88-vdW and 0.29 (25%) in RPBE. In rev-vdW-DF2, all of them were too strong. RPBE's error is mostly that of NH₃ and two alkanes, which it binds too weakly or not at all. In rev-vdW-DF2, 7 differences between them of over 0.2 eV (0.61 on average) were 25% off, and 100% had the right sign. So rev-vdW-DF2 missed our pass mark (0.2 eV and 25%, with differences under 50% off and 85% right in sign). Trends between faces are barely tested. No measured case had a halogen, a precursor or a large ligand, or was on Mo or a compound.", "That check is of clean faces. Among spectators only two values were checked, water's binding among O on Ru and CO's barrier to burning among O on Rh (with 0.44 of a layer, against the measured 0.5), and the mean absolute error was 0.18 eV (20% of the mean size) in rev-vdW-DF2, 0.33 (37%) in r²SCAN+rVV10, 0.18 (21%) in optB88-vdW and 0.27 (30%) in RPBE. These are too few for a pass.", "A lower arrangement may exist. A fragment that is no step's reactant has seldom had such a start.", "Of 161 random states and tops on covered faces, a search twice as long from another seed found one lower by over 0.1 eV for 29 (18%), by 1.12 eV at most, and only a higher one for 25. It found one for 1 of the 2 that had none.", "In 14 random cases with no spin in the narrower cells, VASP's r²SCAN+rVV10 gave the saddles' heights over their two ends within 0.008 eV of this program's on average (1.0% of their mean size), and 0.04 eV at worst."], "search": "The learned potential PET-MAD relaxed 56 starts, and then 32 changes to the lowest. Another learned potential relaxed the lowest again. DFT relaxed 5 of the proposed structures.", "reaction": "CO(g) → CO*", "its_energy_eV": {"covered": {"rev-vdW-DF2": -1.9, "r²SCAN+rVV10": -2.12, "optB88-vdW": -1.87, "RPBE": -1.42, "range": "0.70 eV, 38% of their mean size (0.25 eV without RPBE)", "signs": "agree"}, "clean": {"rev-vdW-DF2": -2.1, "r²SCAN+rVV10": -2.3, "optB88-vdW": -2.0, "RPBE": -1.58}}, "rise_from_the_clean_face_eV": {"rev-vdW-DF2": 0.2, "r²SCAN+rVV10": 0.18, "optB88-vdW": 0.14, "RPBE": 0.16, "range": "0.06 eV, 35% of their mean size (0.06 eV without RPBE)", "signs": "agree"}, "in_rev-vdW-DF2": {"bonded": "C to 1 Rh", "bonded_on_the_clean_face": "C to 3 Rh", "bonds_to_the_slab_Å": {"C1–Rh(s)": [1.84]}, "own_bonds_Å": {"C1–O2": 1.15}, "bader_charge_e": -0.04, "bader_charges_e": {"C1": 1.02, "O2": -1.07}, "work_function_eV": {"the_layer_alone": 6.18, "with_it": 6.22}, "wavenumbers_cm-1": "63 64 409 413 434 2024", "to_the_nearest_spectators_Å": ["C1–O(l) 3.11", "C1–O(l) 3.14", "C1–O(l) 3.14"], "structure_Å": "C1 0.00 0.00 1.83; O2 0.02 0.02 2.98; Rh(s) -0.03 -0.03 -0.01; O(l) -2.65 1.46 1.13; O(l) -0.03 -3.06 1.13; O(l) 2.66 1.51 1.15"}, "run_times": ["a search for a fragment's layers with the learned potential PET-MAD (84 atoms): 712 s on 16 vCPUs (AMD EPYC).", "anneals by molecular dynamics, and relaxations with a learned potential, and not DFT (70 atoms): 103 s on one shared H100.", "relaxations with a learned potential, and not DFT, 2 runs (70 to 72 atoms): 1 to 2 s each on one shared H100.", "rev-vdW-DF2 relaxation of a slab in our DFT code, 9 runs (70 to 72 atoms): 34 to 76 s each on 16 vCPUs (AMD EPYC).", "rev-vdW-DF2 single point on a slab in our DFT code, with a search for lower electronic states, 3 runs (70 to 72 atoms): 15 to 224 s each on 16 vCPUs (AMD EPYC).", "a search for a fragment's poses with the learned potential PET-MAD (66 atoms): 106 s on 16 vCPUs (AMD EPYC).", "a search for a fragment's poses among spectators with the learned potential PET-MAD (72 atoms): 89 s on 16 vCPUs (AMD EPYC).", "r²SCAN+rVV10 single point on a slab in our DFT code, with a search for lower electronic states, 2 runs (70 to 72 atoms): 121 to 150 s each on 16 vCPUs (AMD EPYC).", "optB88-vdW single point on a slab in our DFT code, with a search for lower electronic states, 2 runs (70 to 72 atoms): 53 to 65 s each on 16 vCPUs (AMD EPYC, Intel Xeon).", "RPBE single point on a slab in our DFT code, with a search for lower electronic states, 2 runs (70 to 72 atoms): 28 to 40 s each on 16 vCPUs (AMD EPYC).", "rev-vdW-DF2 force constants of an adsorbate by finite differences in our DFT code (72 atoms): 146 s on 16 vCPUs (AMD EPYC)."]}